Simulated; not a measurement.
{"formula": "ZrZn11Al", "space_group": "C2/m", "property": "relaxed structure and formation energy", "method": {"name": "r²SCAN", "program": "dft", "known_error": "On alloys and other crystals with few anions or none in our tests, it missed measured formation enthalpies by 0.05 eV per atom and volumes by 1.5% on average. Its competing phases and elements may have used any of our builds. Put on one zero, their energies agreed within 0.13 meV per atom in nine of ten, but about one magnetic run in fifty ended in another state."}, "notes": ["A learned potential took the relaxation's first steps, and DFT finished it. No distortion of lower symmetry was looked for, except any that an order of spins or orbitals brings, so the crystal may be unstable against one.", "The hull is built from a list of measured and predicted phases of these elements, in the same method. Most of those were relaxed by a learned potential and then loosely by DFT, which in a few left the potential's cell as it was.", "In our tests the cohesive energies of 22 transition metals missed by 0.4 eV per atom on average, and a compound carries its elements' errors in proportion.", "The states at the Fermi level are averaged over about 0.1 eV.", "A label such as Zn1 counts that element's sites, in the structure's order.", "The formation energy is relative to ω-Zr (lower in r²SCAN than its usual form), hcp Zn and fcc Al.", "Our list of phases has no other structure of this formula, so none was compared."], "values": {"formation_energy_eV_per_atom": -0.135, "energy_above_hull_meV_per_atom": 20, "cohesive_energy_eV_per_atom": 2.09, "band_gap_eV": 0.0, "states_at_fermi_level_per_eV_per_atom": 0.24, "unenhanced_sommerfeld_coefficient_mJ_per_K2_per_mol_of_atoms": 0.56, "density_g_per_cm3": 7.26, "volume_Å3_per_atom": 14.73, "magnetic_order": "none", "dimensions_of_bonding": 3, "is_polar": false, "nearest_neighbours_Å": {"Zn–Zn": 2.52, "Zn–Al": 2.55, "Zr–Zn": 3.02}, "neighbours": {"Zr": "18 Zn at 3.02 to 3.31 Å and 2 Al at 3.29 Å", "Zn1": "8 Zn (4 at 2.52 and 4 at 2.67 Å), 2 Al at 2.60 Å and 2 Zr at 3.30 Å [icosahedron]", "Zn2": "10 Zn at 2.52 to 2.66 Å and 2 Zr at 3.31 Å [icosahedron]", "Zn3": "9 Zn at 2.52 to 2.89 Å, 1 Al at 2.55 Å and 2 Zr at 3.18 and 3.19 Å", "Zn4": "12 Zn at 2.53 to 3.17 Å, 1 Al at 2.67 Å and 1 Zr at 3.02 Å", "Al": "10 Zn (4 at 2.55, 2 at 2.60 and 4 at 2.67 Å) and 2 Zr at 3.29 Å [icosahedron]"}, "lowest_mixture_of_other_formulas": [{"formula": "ZrZn12", "space_group": "I4/mmm", "share_of_atoms": 0.5, "formation_energy_eV_per_atom": -0.151, "structure_is_from": "Alexandria"}, {"formula": "Zn", "share_of_atoms": 0.346}, {"formula": "ZrZnAl2", "space_group": "P4/mmm", "share_of_atoms": 0.154, "formation_energy_eV_per_atom": -0.516, "structure_is_from": "the Materials Project"}], "energy_above_that_mixture_meV_per_atom": 20}, "structure": {"cell": {"a": 5.204, "b": 12.156, "c": 6.573, "beta": 112.9}, "sites": [["Zr", "2a", 0, 0, 0], ["Zn", "2d", 0, 0.5, 0.5], ["Zn", "4e", 0.25, 0.25, 0], ["Zn", "8j", 0.1029, 0.3928, 0.2119], ["Zn", "8j", 0.1767, 0.1768, 0.3513], ["Al", "2c", 0, 0, 0.5]], "relaxed_in": "r²SCAN", "before_relaxation": {"source": "a calculated one from the Alexandria database", "space_group": "C2/m", "cell": {"a": 5.265, "b": 12.346, "c": 6.659, "beta": 112.73}, "sites": [["Zr", "2a", 0, 0, 0], ["Zn", "2d", 0, 0.5, 0.5], ["Zn", "4e", 0.25, 0.25, 0], ["Zn", "8j", 0.1025, 0.3941, 0.2098], ["Zn", "8j", 0.1752, 0.1762, 0.351], ["Al", "2c", 0, 0, 0.5]]}}, "notes_on_the_results": {"notes": ["No lower state came from starting with parallel or opposed spins."]}, "run_times": {"relaxation_and_ground_state": ["The learned potential PET-MAD, first guess at the structure, which DFT may not use (13 atoms): 12 s on 4 vCPUs (AMD EPYC).", "r²SCAN single point, 2 runs (13 atoms): 15 s (192 k-points, light settings) and 19 s (48 k-points, spin-polarised) on 4 vCPUs (AMD EPYC).", "r²SCAN single point, 8 runs: from 11 s (13 atoms, 192 k-points, spin-polarised, light settings) to 23 s (26 atoms, 96 k-points, spin-polarised, light settings) on 16 vCPUs (AMD EPYC), summing to 2.2 min.", "r²SCAN relaxation, 2 runs (13 atoms): 13 s (450 k-points, 4 steps) and 17 s (240 k-points, 5 steps) on 16 vCPUs (AMD EPYC).", "r²SCAN single point with band energies (13 atoms, 240 k-points, bands at 338 k-points): 17 s on 16 vCPUs (AMD EPYC).", "Together these used 51 vCPU-minutes."]}}